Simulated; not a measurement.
{"subject": "Diffusion of one Mn adatom on 4H-SiC(0001), with one H on each top Si atom", "series": ["Adatoms on 4H-SiC(0001), with one H on each top Si atom, in which the adatom changes"], "substrate": "The cell has C₄₈H₂₄Si₄₈ and one adatom, in 10.65 × 10.65 Å at 120°, and is 26.3 Å high. The slab was cut from the bulk crystal, with 4 bilayers and an H-capped back. The lowest bilayer and its H are held. Its lattice constants are r²SCAN+rVV10's. It ends on a hexagonally stacked bilayer, which is one of this polytype's two sorts of terrace. The clean slab was relaxed in each semilocal method, also from one random shake, which found nothing lower by over 0.02 eV.", "method": {"r²SCAN+rVV10": "Plane-wave PAW in the DFT code, with a cutoff of 510 eV (the middle of a smooth one), 2 × 2 k-points centred on Γ, Gaussian smearing of 0.01 eV extrapolated to zero, and a dipole correction. Spin is collinear, with a free moment. Each site and saddle is converged to 0.03 eV/Å on DFT's own forces, and each saddle's DFT curvature along its path is negative or nearly zero, unless a doubt says otherwise. Forces had an SCF tolerance of 1e-6 eV an atom, which is looser than the default. Each energy had the default, and the program's search for lower electronic states.", "rev-vdW-DF2": "Converged in the same way in the same cell, with a cutoff of 510 eV. r²SCAN+rVV10's points didn't give its barriers, so it had a search of its own, from those paths.", "PBEsol": "Converged in the same way in the same cell, with a cutoff of 510 eV. r²SCAN+rVV10's points didn't give its barriers, so it had a search of its own, from those paths.", "HSE06+D3(BJ)": "Single points on r²SCAN+rVV10's structures, at 510 eV, with the search for lower electronic states. D3 has its published weights, under which its coefficients can jump along a path, so the barriers are HSE06's without it. Only each route's highest saddle was repeated.", "search": "The learned potential PET-OMat-S v1.0.0, corrected to this case's 170 r²SCAN+rVV10 points, proposed the structures. From 6 unlike places it found 7 sites and traced 7 paths between sites. Exchange with the surface's atoms isn't covered. Every energy here is DFT's, but which sites a saddle joins, and the stability of each point in other directions, rest on that corrected potential. Two uncorrected potentials also relaxed starts on and between the surface's caps, and gave no new low site. One more round let routes stop at minima beneath the surface that lie above the lowest site, and gave no clearly lower route on the corrected potential.", "left_out": "The energies have no zero-point or thermal part, and no spin–orbit coupling. The cell is neutral, and the surface has no defects but those named."}, "known_errors": ["Against 87 measured barriers on flat faces, mostly of metals, r²SCAN+rVV10's median error is 26% (0.08 eV), more often too high than too low, which misses our mark of 20%. Between cases that share an adatom or a substrate and differ by over 0.1 eV, it has the right order in 169 of 186 pairs, with a mean error of 47% of the mean difference. The measurements have errors too, and those of different laboratories sometimes differ severalfold. Only 9 of them aren't on metals (Ge(001), Si(001), TiO2(110), graphene), and there the median error is 31% (0.09 eV), or 26% in PBEsol.", "Against 26 measured adsorption energies of metal atoms, nearly all on metals, r²SCAN+rVV10's median error is 26% (0.53 eV; always guessing the measured median gives 15%), and it binds too strongly in 21. That misses our mark of 10%.", "A harder search from other starts, begun on another potential, was made for 19 random cases of this sort (4 slower ones, on the less symmetric faces above all, had not ended, and may do worse). It changed 1 of 18 barriers by over 0.03 eV (+0.12 eV), and 3 more had a value in only one of the searches. Rearranged structures are only met by chance, and it met one over 0.1 eV below the usual search's lowest in 4 of those cases. In one its lowest site was 0.1 eV (3%) lower.", "Thicker or wider slabs of this sort weren't tried with an adatom."], "meanings": "An adsorption energy is from the clean slab and the free atom, and is negative where the atom binds. A barrier for hopping is the highest saddle on the lowest route that was found from the adatom's lowest site to a copy of it, less that site's energy. A structure counts as rearranged, and not as a site, if an atom of the slab has left its place, or if the adatom lies over 2 Å below where it would touch the slab from above (by covalent radii). Hydrogen isn't counted in that height, and at a site the hydrogens may have turned, and one may have left its atom, by up to 4.2 Å.", "doubts": ["Some of these results are doubtful; see the notes after them."], "energies_eV": {"adsorption energy": {"r²SCAN+rVV10": -0.898, "rev-vdW-DF2": -0.758, "PBEsol": -1.568, "HSE06+D3(BJ)": -0.814}}, "not_found": ["r²SCAN+rVV10 has no barrier for hopping in the easiest direction, as it didn't converge on a saddle at the top of the path.", "rev-vdW-DF2 has no barrier for hopping in the easiest direction, as it didn't converge on a saddle at the top of the path.", "PBEsol has no barrier for hopping in the easiest direction, as it didn't converge on a saddle at the top of the path."], "agreement_between_methods": ["The adsorption energy spans 0.810 eV among these 4 methods, or 80% of their mean size.", "They agree on the sign of each energy that more than one of them gives."], "sites_and_saddles_in_r²SCAN+rVV10": {"lowest site": {"nearest_neighbours_A": "1 H at 1.66, 2 H at 2.30, 1 Si at 2.57", "height_over_the_clean_slab's_outermost_atom_A": 0.95, "most_displaced_atom_of_the_slab": "H, by 2.93 Å, with its neighbours 1 Mn at 1.66 Å", "adatom's_Bader_charge_e": 1.0, "adatom's_Hirshfeld_moment_muB": 4.81, "cell's_moment_muB": 5.0, "highest_filled_and_lowest_empty_level_at_the_sampled_k_points_from_the_vacuum_eV": {"r²SCAN+rVV10": [-6.0, -3.65], "HSE06+D3(BJ)": [-6.35, -3.44]}, "atoms_around_the_adatom_A": "Mn 0.00 0.00 0.00; H -0.16 0.27 1.63; H 0.49 2.03 -0.97; H -2.00 0.59 -0.97; Si 0.52 -0.91 -2.34; C -0.36 0.61 -3.12; Si 0.52 2.13 -2.50; Si -2.11 0.61 -2.50; H 3.18 0.61 -0.95; H -2.12 -2.45 -0.95; C 2.30 -0.93 -3.06; C -0.35 -2.46 -3.06; Si 3.19 0.60 -2.45; Si -2.12 -2.47 -2.44; H 3.19 -2.46 -0.95; H 0.53 -4.00 -0.95"}, "other site 1": {"energy_over_the_lowest_site_eV": 0.018, "nearest_neighbours_A": "1 H at 1.66, 1 H at 2.30, 1 Si at 2.57", "height_over_the_clean_slab's_outermost_atom_A": 1.0, "most_displaced_atom_of_the_slab": "H, by 2.88 Å, with its neighbours 1 Mn at 1.66 Å", "adatom's_Bader_charge_e": 0.99, "adatom's_Hirshfeld_moment_muB": 4.84, "cell's_moment_muB": 5.0, "highest_filled_and_lowest_empty_level_at_the_sampled_k_points_from_the_vacuum_eV": {"r²SCAN+rVV10": [-6.02, -3.6]}, "atoms_around_the_adatom_A": "Mn 0.00 0.00 0.00; H -0.17 -0.11 1.64; H -1.63 -1.27 -1.01; Si 0.91 0.21 -2.39; H -1.66 1.68 -1.01; H 0.90 -2.81 -1.01; Si -1.71 -1.33 -2.54; C 0.05 -1.34 -3.15; Si -1.71 1.74 -2.52; H 0.91 3.25 -1.00; C 0.05 1.75 -3.13; Si 0.93 -2.86 -2.51; H 3.60 -1.34 -0.99; C -2.61 0.21 -3.11; C 2.70 0.21 -3.09; H 3.60 1.75 -0.99"}, "other site 2": {"energy_over_the_lowest_site_eV": 0.49, "nearest_neighbours_A": "1 H at 1.73, 2 H at 1.74, 1 C at 2.33, 1 Si at 2.39, 2 Si at 2.40", "height_over_the_clean_slab's_outermost_atom_A": 0.12, "most_displaced_atom_of_the_slab": "H, by 0.13 Å", "adatom's_Bader_charge_e": 0.5, "adatom's_Hirshfeld_moment_muB": 2.95, "cell's_moment_muB": 3.0, "highest_filled_and_lowest_empty_level_at_the_sampled_k_points_from_the_vacuum_eV": {"r²SCAN+rVV10": [-4.21, -3.08]}, "atoms_around_the_adatom_A": "Mn 0.00 0.00 0.00; H 0.87 1.50 -0.01; H -1.74 0.00 -0.01; H 0.86 -1.51 -0.01; C 0.00 0.00 -2.33; Si 0.87 1.51 -1.64; Si -1.74 0.00 -1.64; Si 0.87 -1.51 -1.64; H -1.78 3.07 -0.11; H 3.55 0.00 -0.11; H -1.77 -3.08 -0.11; C 0.01 3.07 -2.22; C 2.66 1.54 -2.22; C -2.66 1.53 -2.22; C 2.66 -1.55 -2.22; C -2.66 -1.53 -2.22; C 0.01 -3.08 -2.22; Si -1.77 3.06 -1.60; Si 3.54 0.00 -1.60; Si -1.77 -3.07 -1.60; Si 0.00 0.00 -4.17"}, "other site 3": {"energy_over_the_lowest_site_eV": 0.816, "nearest_neighbours_A": "3 H at 2.04, 2 Si at 2.92, 1 Si at 2.93", "height_over_the_clean_slab's_outermost_atom_A": 0.86, "most_displaced_atom_of_the_slab": "H, by 0.10 Å", "adatom's_Bader_charge_e": 0.37, "adatom's_Hirshfeld_moment_muB": 5.01, "cell's_moment_muB": 5.0, "highest_filled_and_lowest_empty_level_at_the_sampled_k_points_from_the_vacuum_eV": {"r²SCAN+rVV10": [-4.09, -3.45]}, "atoms_around_the_adatom_A": "Mn 0.00 0.00 0.00; H -0.93 -1.61 -0.83; H 1.86 0.01 -0.83; H -0.93 1.62 -0.83; Si -0.87 -1.49 -2.36; Si 1.73 0.01 -2.36; Si -0.87 1.50 -2.36; C 0.90 -1.55 -2.98; C -1.79 0.01 -2.98; C 0.90 1.56 -2.98; H 1.77 -3.07 -0.87; H -3.55 0.01 -0.87; H 1.77 3.08 -0.87"}}, "in_the_other_searches": {"rev-vdW-DF2": {"lowest site": {"nearest_neighbours_A": "3 H at 1.74, 1 C at 2.33, 2 Si at 2.39, 1 Si at 2.40", "size_of_the_adatom's_moment_muB": 2.83}}, "PBEsol": {"lowest site": {"nearest_neighbours_A": "3 H at 1.71, 1 C at 2.29, 3 Si at 2.37", "size_of_the_adatom's_moment_muB": 2.79}}}, "clean_surface": {"band_edges_on_a_Γ_centred_3x3_mesh_from_the_vacuum_eV": {"r²SCAN+rVV10": [-6.13, -3.29], "HSE06+D3(BJ)": [-6.49, -3.07]}, "the_same_at_the_k_points_of_the_adatom's_runs,_which_can_miss_the_edges": {"r²SCAN+rVV10": [-6.13, -3.29], "HSE06+D3(BJ)": [-6.49, -3.07]}}, "free_atom": {"moment_muB": {"r²SCAN+rVV10": 5.0, "rev-vdW-DF2": 5.0, "PBEsol": 5.0, "HSE06+D3(BJ)": 5.0}}, "notes_on_the_results": {"doubts": ["At the lowest site one Si–H bond has gone from 1.49 to 4.20 Å, with that H 1.66 Å from the adatom. So the adsorption energy includes a partial or whole reaction with the surface, and a hop may break and remake such bonds.", "The methods give the adatom unlike spins at its lowest site, with 4.8 μB in r²SCAN+rVV10, 2.8 μB in rev-vdW-DF2, 2.8 μB in PBEsol and 4.8 μB in HSE06+D3(BJ)."]}, "run_times": ["r²SCAN+rVV10 relaxation of a clean slab (120 atoms): 69 s on 16 vCPUs (AMD EPYC).", "search for sites and paths on the learned potential PET-OMat-S v1.0.0 (121 atoms): 103 s on 16 vCPUs (AMD EPYC).", "r²SCAN+rVV10 single points that steer the search in the DFT code, 23 runs (121 atoms): 68 to 1,284 s each on 16 vCPUs (AMD EPYC, AMD EPYC 9755, Intel Xeon, Intel Xeon 6975P-C).", "search for sites and paths on the learned potential PET-OMat-S v1.0.0, corrected to the DFT points so far, 33 runs (121 atoms): 108 to 3,339 s each on 16 vCPUs (AMD EPYC, Intel Xeon).", "r²SCAN+rVV10 points that settle a minimum, and its search for lower states, in the DFT code, 7 runs (121 atoms): 314 to 1,170 s each on 16 vCPUs (Intel Xeon).", "r²SCAN+rVV10 points that settle a saddle, and its search for lower states, in the DFT code, 15 runs (121 atoms): 187 to 3,000 s each on 16 vCPUs (AMD EPYC, Intel Xeon).", "search for sites between the caps, on the learned potential PET-OMat-S v1.0.0 (121 atoms): 40 s on 16 vCPUs (AMD EPYC).", "search for sites between the caps, on the learned potential PET-MAD-S v1.6.0 (121 atoms): 132 s on 16 vCPUs (AMD EPYC).", "r²SCAN+rVV10 single point of a clean slab, with the search for lower states, in the DFT code (120 atoms): 82 s on 16 vCPUs (AMD EPYC).", "r²SCAN+rVV10 states of a free atom in the DFT code (1 atoms): 39 s on 8 vCPUs (AMD EPYC).", "r²SCAN+rVV10 single point of a clean slab, for its band edges, in the DFT code (120 atoms): 12 s on one H200.", "rev-vdW-DF2 relaxation of a clean slab, 2 runs (120 atoms): 32 to 186 s each on 16 vCPUs (Intel Xeon, Intel Xeon 6975P-C).", "rev-vdW-DF2 single point of a clean slab, with the search for lower states, in the DFT code (120 atoms): 129 s on 16 vCPUs (Intel Xeon).", "rev-vdW-DF2 states of a free atom in the DFT code (1 atoms): 78 s on 8 vCPUs (Intel Xeon).", "rev-vdW-DF2 points that settle a minimum, and its search for lower states, in the DFT code, 3 runs (121 atoms): 181 to 570 s each on 16 vCPUs (AMD EPYC, AMD EPYC 9755, Intel Xeon).", "rev-vdW-DF2 single points that steer the search in the DFT code, 8 runs (121 atoms): 77 to 214 s each on 16 vCPUs (AMD EPYC, AMD EPYC 9755, Intel Xeon).", "rev-vdW-DF2 points that settle a saddle, and its search for lower states, in the DFT code, 8 runs (121 atoms): 145 to 1,807 s each on 16 vCPUs (AMD EPYC, AMD EPYC 9755, Intel Xeon, Intel Xeon 6975P-C).", "PBEsol relaxation of a clean slab, 2 runs (120 atoms): 14 to 62 s each on 16 vCPUs (AMD EPYC, Intel Xeon 6975P-C).", "PBEsol single point of a clean slab, with the search for lower states, in the DFT code (120 atoms): 102 s on 16 vCPUs (Intel Xeon).", "PBEsol states of a free atom in the DFT code (1 atoms): 24 s on 8 vCPUs (Intel Xeon).", "PBEsol points that settle a minimum, and its search for lower states, in the DFT code, 2 runs (121 atoms): 240 to 487 s each on 16 vCPUs (Intel Xeon).", "PBEsol single points that steer the search in the DFT code, 12 runs (121 atoms): 59 to 429 s each on 16 vCPUs (AMD EPYC, AMD EPYC 9755, Intel Xeon, Intel Xeon 6975P-C, Intel Xeon Platinum 8488C).", "PBEsol points that settle a saddle, and its search for lower states, in the DFT code, 11 runs (121 atoms): 170 to 1,912 s each on 16 vCPUs (AMD EPYC 9755, Intel Xeon, Intel Xeon 6975P-C, Intel Xeon Platinum 8259CL).", "HSE06+D3(BJ) single point of a clean slab, with the search for lower states, in the DFT code (120 atoms): 382 s on 32 vCPUs (AMD EPYC).", "HSE06+D3(BJ) states of a free atom in the DFT code (1 atoms): 58 s on 8 vCPUs (Intel Xeon).", "HSE06+D3(BJ) single point of a clean slab, for its band edges, in the DFT code (120 atoms): 96 s on 32 vCPUs (AMD EPYC 9755).", "HSE06+D3(BJ) single points, with the search for lower states, in the DFT code (121 atoms): 39 s on one H100."]}